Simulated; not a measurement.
{"formula": "Sr2(CN2)Cl2", "space_group": "C2/m", "property": "effective masses", "method": {"name": "r²SCAN without spin–orbit coupling or phonons, as the bare bands' conductivity masses, averaged over each edge's carriers at 300 K", "program": "The DFT code and BoltzTraP2 26.3.1", "known_error": "We have no test on bands as narrow as its holes', whose masses depend strongly on the functional, and whose real carriers often hop as small polarons, while in our tests the electrons' masses of 12 semiconductors were 8% off HSE06's."}, "notes": ["A carrier's mass is the harmonic mean over directions.", "The distance to the next band is the least at one k-point, among the states within 0.1 eV of the edge.", "Coordinates of k are in the reciprocal axes of the conventional cell.", "The remaining notes are on the crystal's structure and ground state.", "The gap in r²SCAN is typically 20 to 30% too narrow, by our tests."], "structure": {"cell": {"a": 9.655, "b": 4.267, "c": 7.275, "beta": 97.98}, "sites": [["Sr", "4i", 0.3179, 0, 0.2284], ["C", "2a", 0, 0, 0], ["N", "4i", 0.1151, 0, 0.946], ["Cl", "4i", 0.37, 0, 0.6488]], "relaxed_in": "r²SCAN", "starting_structure": "a measured one from the Crystallography Open Database"}, "values": {"electron_mass_mₑ": 0.51, "electron_masses_by_direction_mₑ": {"along b": 0.43, "at 21° from the normal to the bc plane": 0.5, "at 21° from c": 0.63}, "electron_density_of_states_mass_mₑ": 0.5, "effective_density_of_conduction_states_at_300_K_per_cm3": 8.9e+18, "conduction_bottom_at": "Γ", "distance_to_the_next_conduction_band_eV": 0.66, "hole_mass_mₑ": 3.8, "hole_masses_by_direction_mₑ": {"along a": 1.5, "along b": 8.3, "normal to the ab plane": 43}, "hole_density_of_states_mass_mₑ": 7.6, "effective_density_of_valence_states_at_300_K_per_cm3": 5.3e+20, "valence_top_at": "zone-boundary point k = (1, 0, 0)", "distance_to_the_next_valence_band_eV": 0.0}, "ground_state": {"method": "r²SCAN", "program": "dft", "energy_above_hull_meV_per_atom": 0, "magnetic_order": "none"}, "run_times": {"this_property": ["r²SCAN single point with band energies, 2 runs (7 atoms, 72 k-points): 5 s (bands at 1 k-point) and 10 s (bands at 113 k-points) on 4 vCPUs (AMD EPYC).", "r²SCAN single point with band energies, 4 runs (7 atoms, 72 k-points): from 6 s (bands at 268 k-points) to 8 s (bands at 320 k-points) on 16 vCPUs (AMD EPYC), summing to 28 s.", "BoltzTraP2, band interpolation and Boltzmann transport (7 atoms, 3 bands, 639 irreducible k-points): 8 s on 4 vCPUs (AMD EPYC).", "Together these used 9.0 vCPU-minutes."]}}